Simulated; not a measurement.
{"formula": "ZrMn2Al10", "space_group": "Cmcm", "property": "magnetic moments under pressure", "method": {"name": "r²SCAN, from cells of slightly less and more volume with the shape and atoms relaxed, at 0 K", "program": "dft", "known_error": "In our tests of r²SCAN on three strongly magnetic metals, the net moment's fall with pressure was within 12% of the measured one in two of them, but three times too small in YFe₂, and in 29 crystals whose d ln m/d ln V was 1 or more, another meta-GGA found no magnetic order in half, and typically differed by a factor of two in the rest."}, "notes": ["The remaining notes are on the crystal's structure and ground state.", "r²SCAN can give a metal moments that are too large, or that the real one lacks, and can choose the wrong order."], "caution": "Some of these results are doubtful; see the notes after them.", "values": {"log_moment_slope_with_log_volume": 2.9, "hydrostatic_bulk_modulus_GPa": 98.3}, "structure": {"cell": {"a": 8.891, "b": 10.13, "c": 8.925}, "sites": [["Zr", "4c", 0, 0.1364, 0.25], ["Mn", "8d", 0.25, 0.25, 0], ["Al", "8e", 0.2286, 0, 0], ["Al", "8f", 0, 0.1457, 0.5955], ["Al", "8f", 0, 0.3721, 0.0406], ["Al", "8g", 0.1545, 0.6308, 0.25], ["Al", "8g", 0.2241, 0.3632, 0.25]], "relaxed_in": "r²SCAN", "starting_structure": "a guess, made by putting other elements into a known structure and scaling its cell"}, "ground_state": {"method": "r²SCAN", "program": "dft", "energy_above_hull_meV_per_atom": 55, "magnetic_order": "antiferromagnetic"}, "notes_on_the_results": {"notes": ["With 2% less and more volume (steps of 0.02 in ln V), and the shape and atoms relaxed, in the same magnetic order, the pressure changes by +2.06 and −1.88 GPa, which is a bulk modulus of 98.3 GPa. Each 1% of volume changes a by 0.34%, b by 0.32% and c by 0.33%.", "The integral of the spin density's size, which is 0.45 μB per atom, changes by −5.96% when squeezed and by +5.64% when stretched, so d ln m/d ln V is 2.90.", "Its elastic constants didn't settle whether the structure is mechanically stable, and these results are for it with its symmetry kept."]}, "run_times": {"this_property": ["r²SCAN relaxation in a fixed cell, 6 runs (52 atoms, 120 k-points, spin-polarised): from 90 s (3 steps) to 7.2 min (4 steps) on 16 vCPUs, summing to 20 min."]}}